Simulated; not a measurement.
{"formula": "Ca(OH)2", "space_group": "P-3m1", "property": "relaxed structure and ground state", "method": {"name": "revPBE", "program": "dft", "in_general": "The crystal is relaxed with density functional theory in a plane-wave PAW code, using revPBE, a GGA functional, with spin. DFT starts from a learned potential's guess (PET-MAD or PET-OMat) where that lies near the starting structure, and from the starting structure too where the guess goes far. A few collinear magnetic orders are tried wherever a moment survives, and the relaxation keeps the starting symmetry unless such an order lowers it. All this is at 0 K, for perfectly ordered crystals, without zero-point energy, spin–orbit coupling, a Hubbard U or long-range dispersion forces."}, "structure": {"cell": {"a": 3.676, "c": 5.498}, "sites": [["Ca", "1a", 0, 0, 0], ["O", "2d", "1/3", "2/3", 0.2081], ["H", "2d", "1/3", "2/3", 0.3841]], "relaxed_in": "revPBE", "starting_structure": "a measured one from the Crystallography Open Database", "before_relaxation": {"space_group": "P-3m1", "cell": {"a": 3.589, "c": 4.911}, "sites": [["Ca", "1a", 0, 0, 0], ["O", "2d", "1/3", "2/3", 0.2341], ["H", "2d", "1/3", "2/3", 0.4285]]}}, "values": {"volume_Å3_per_atom": 12.87, "density_g_per_cm3": 1.91, "formation_energy_eV_per_atom": -1.771, "band_gap_eV": 3.97, "least_direct_gap_eV": 3.97, "magnetic_order": "none"}, "measured": ["Measured at an unlisted temperature: a = 3.589 Å and c = 4.911 Å (Acta Crystallographica B 49, 812, 1993; COD 1001769). The relaxed volume is 17.4% larger. In the measured cell, the relaxed fractional coordinates put every atom but H within 0.13 Å of its measured place, and every H within 0.22 Å. A measured place of H is often rough, above all where it was found with X-rays, which hardly see H and put it too near the atom that it is bonded to."], "notes_on_the_results": {"notes": ["Relaxed Ca(OH)₂: space group P-3m1, 5 atoms in the primitive cell, 12.87 Å³ per atom, 1.91 g/cm³", "Neighbours: Ca has 6 O at 2.41 Å [CaO₆ octahedron, angles 81 to 99°]. O has 1 H at 0.97 Å and 3 Ca at 2.41 Å. H has 1 O at 0.97 Å. The shortest Ca–Ca distance is 3.68 Å.", "The strongest bonds, judged by their lengths, form layers, and the shortest contact between those is H–H at 2.48 Å. Between atoms other than H it is O–O at 3.85 Å.", "Formation energy: −1.771 eV per atom, from fcc Ca (space group Fm-3m), O₂ molecules and H₂ molecules.", "Magnetism: no moments survive from a start with parallel spins.", "Band gap (revPBE): 3.97 eV, direct, at Γ."]}, "run_times": {"this_calculation": ["revPBE single point (5 atoms, 240 k-points, spin-polarised): 2 s on 4 vCPUs (Intel Xeon).", "revPBE relaxation, 3 runs (5 atoms): from 2 s (144 k-points, 2 steps) to 11 s (240 k-points, 20 steps) on 4 vCPUs (Intel Xeon), summing to 16 s.", "revPBE single point with band energies, 4 runs (5 atoms, 144 k-points): from 1 s (bands at 15 k-points) to 2 s (bands at 117 k-points) on 4 vCPUs (Intel Xeon), summing to 5 s.", "Together these used 92 vCPU-seconds."]}}